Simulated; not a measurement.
{"formula": "Zr2Pt9Ag", "space_group": "P4/mmm", "property": "optical response and colour of a metal", "method": {"name": "r²SCAN", "program": "dft", "known_error": "In our tests on 21 metals, its reflectance near 633 nm missed the measured one by 4 percentage points in the median, but by 19 to 28 in copper, TiN and AuAl₂, and in an earlier test by 38 in VN."}, "notes": ["The spectrum is that of independent particles, without local fields or spin–orbit coupling. The free electrons' damping isn't calculated, but taken as 0.1 eV. The transitions between bands are smeared by 0.1 eV, and their lifetimes, which would smooth peaks and dips, are left out.", "A reflectance is a flat surface's at normal incidence, and the colour is that of its mirror reflection in daylight. They and ε are means over polarisations. The film is free-standing and has that mean ε, and the sunlight is AM1.5G. The sphere is far smaller than the wavelength, and a value for a range is a mean over photon energy.", "The lowest plasmon is taken as the first energy at which ε₁ rises through zero with an ε₂ under 2, or under 5 if that zero is sharp."], "values": {"unscreened_plasma_energy_of_free_electrons_eV": 4.35, "least_unscreened_plasma_energy_over_polarisations_eV": 3.77, "polarisation_of_plasmon_and_onset": "across c", "lowest_plasmon_eV": null, "interband_onset_eV": null, "reflectance_percent": {"450 nm": 61, "550 nm": 64, "633 nm": 61, "650 nm": 62}, "permittivity_at_633_nm": {"ε1": 6.2, "ε2": 38}, "interband_ε2": {"0.5 eV": 41, "0.75 eV": 34, "1 eV": 27, "1.25 eV": 20, "1.5 eV": 28, "2 eV": 36, "3 eV": 17, "5 eV": 8.8}, "colour_CIELAB": {"L*": 84, "a*": -5, "b*": 2, "C*": 5}, "sunlight_absorbed_by_an_opaque_piece_percent": 40, "daylight_through_a_10_nm_film_percent": 10, "width_of_hyperbolic_range_eV": 0.0, "absorption_of_a_small_sphere_in_water_um2_per_um3": {"400 to 700 nm": 10, "700 to 1350 nm": 3.8}, "mean_interband_ε2_from_800_to_2500_nm": 29}, "structure": {"cell": {"a": 4.009, "c": 11.996}, "sites": [["Zr", "2g", 0, 0, 0.3275], ["Pt", "1c", 0.5, 0.5, 0], ["Pt", "2e", 0, 0.5, 0.5], ["Pt", "2h", 0.5, 0.5, 0.3343], ["Pt", "4i", 0, 0.5, 0.1681], ["Ag", "1a", 0, 0, 0]], "relaxed_in": "r²SCAN", "starting_structure": "a calculated one from the Alexandria database"}, "ground_state": {"method": "r²SCAN", "program": "dft", "energy_above_hull_meV_per_atom": 8, "magnetic_order": "none"}, "notes_on_the_results": {"notes": ["The free electrons' plasma energy is 4.35 eV (4.6 across c and 3.8 along c). The plasmon is given for light polarised across c, where the crystal conducts best. That polarisation's ε₁ first rises through zero at 1.07 eV, but with an ε₂ of 23 that is too damped to count as a plasmon. That polarisation has no plasmon up to 24 eV.", "Up to 8 eV, the mean ε₂ of the transitions between bands has a local peak of 40 at 1.8 eV. For light polarised across c, the ε₂ of the transitions between bands is already over 1 at 0.3 eV, the lowest energy that is looked at, so no onset is given.", "At 633 nm, depending on the polarisation, it reflects 61% across c and 63% along c, a contrast of 2 points.", "The absorption of a small sphere of it in water has no strong, clear peak between 0.5 and 5 eV, but rises to 58 μm² per μm³ by 5 eV. The sphere's plasmon needs ε₁ near −3.5 and a small ε₂.", "From 0.58 eV to 0.94 eV, ε₁ is negative for one polarisation and positive for another, and that is the widest of several such stretches. But to count as hyperbolic it has to be larger in size than ε₂ in both, and no such range is 0.05 eV wide. Within that stretch it comes nearest at 0.72 eV, where ε is −30 + 37i across c and 15 + 44i along c."]}, "run_times": {"this_property": ["r²SCAN single point with independent-particle optics (12 atoms, 324 k-points, 162-point k-mesh for the optics, 217 bands, k·p interpolation between the k-points): 3.3 min on 4 vCPUs (Intel Xeon)."]}}